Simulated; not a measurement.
{"step": "cyclo[CH(CH2CH3)CH2CH2CH2CH2]* → cyclo[C(CH2CH3)CH2CH2CH2CH2]* + H*", "face": "NiSi₂(111)", "about": "Part of a network of reactions for the thermal atomic layer deposition of NiSi2 on itself. The slab was cut from the crystal at rev-vdW-DF2's lattice (a = 5.437 Å), and is 10.9 Å thick, with its lowest 50% of atoms held and Si outermost. In rev-vdW-DF2 it had the lowest surface energy of 18 endings of 9 low-index faces that aren't polar, each in its smallest cell, at chemical potentials midway between those of the film's equilibria with its two neighbouring solids. In rev-vdW-DF2's tests of this slab with Cl, CO and an adatom, a finer k-mesh than the energies' moved an energy of adsorption by up to 0.02 eV (2.5%), a wider cell (where the site was the same) by 0.009 eV (1.1%), and more held layers by 0.01 eV (1.2%), where the percentages are of those energies' mean size.", "method": "Plane-wave PAW DFT in our DFT code. rev-vdW-DF2 made the structures and vibrations, from starts that learned potentials proposed, and r²SCAN+rVV10, optB88-vdW and RPBE are single points on those structures. optB88-vdW is close kin to rev-vdW-DF2, so their agreement shows little, and RPBE has no dispersion, so it binds large fragments too weakly. A star marks what is adsorbed. Each fragment is alone in its cell on a clean face, where a film that grows is crowded and rough. Energies are electronic, with no zero-point energy unless they say so. The slab is Ni36Si72, with its lowest 54 atoms held, in a cell of 1.15 nm² by 30 Å, with a dipole correction. Its k-mesh is 2×2 shifted for structures and 3×3 shifted for energies, which are extrapolated from a Gaussian smearing of 0.2 eV. Each energy had a search for lower electronic states. rev-vdW-DF2's also tested for a magnet, and the other methods have spin only where it found one. Wavenumbers are with the slab held still, so by the reduced mass the stretch of a bond to one of its atoms is too low, by up to about half where that atom is much the lighter. Reactants and products are each at their lowest found, and apart, from runs that aren't among those timed here. Free molecules and solids were relaxed in rev-vdW-DF2 too, in cells and meshes of their own, and each method has one cutoff for them and the slab. Atoms count as bonded within 1.22 times the sum of their covalent radii plus 0.1 Å, and hollows of different stacking aren't told apart.", "search": "The learned potential PET-MAD began 18 scans and 40 guesses with the bonds half made, and refined the lowest, which it also tried at 24 other places. Another learned potential climbed from 32 copies of the lowest tops. DFT tried 4 of the lowest paths, and a lower one may exist. Moves between sites and conformers are taken to be faster than the step. One calculator jumped between all these structures, which is the likely cause of any warning on its trajectory's energy.", "known_errors": ["Against 15 barriers of small molecules on Ru, Rh, Ir and NiAl, derived from measurements (three are those of functionals that match molecular beams, one of them RPBE), the mean absolute error was 0.41 eV (46% of the mean size) in rev-vdW-DF2, 0.50 (55%) in r²SCAN+rVV10, 0.35 (39%) in optB88-vdW and 0.16 (18%) in RPBE. On average rev-vdW-DF2 put the 7 from the gas 0.56 eV (77%) too low, the 5 splittings on the surface 0.29 eV (31%) too low and the 3 recombinations 0.28 eV (22%) too high. In rev-vdW-DF2, 29 differences between them of over 0.2 eV (0.87 on average) were 58% off, and 86% had the right sign. So rev-vdW-DF2 missed our pass mark (0.2 eV and 25%, with differences under 50% off and 85% right in sign). RPBE met it. Trends between faces are barely tested. No measured case had a halogen, a precursor or a large ligand, or was on Mo or a silicide.", "A random 162 steps were searched again on PET-MAD alone, about three times as hard and from another seed. In rev-vdW-DF2 its top was over 0.1 eV lower (about 14% of a typical barrier) in 24, and that much higher in 11. Only 10 of the lower ones were converged saddles that lead to the products, and those were at most 0.5 eV lower.", "As a test of the program alone, VASP made r²SCAN+rVV10 single points on the same structures for 1099 steps of smaller fragments without spin. Its barriers differed from our DFT code's by a mean 0.004 eV (0.6% of their mean size), and by at most 0.03."], "outcome": "The top is a saddle that was converged on DFT's forces, with a negative curvature along its mode. DFT relaxations from its two sides gave the structures before and after it. Those could stop at 0.05 eV/Å, so either may be a shelf and no true minimum.", "top_above_the_reactants_eV": {"rev-vdW-DF2": 1.55, "r²SCAN+rVV10": 1.54, "optB88-vdW": 1.66, "RPBE": 1.93, "range": "0.39 eV, 23% of their mean size (0.12 eV without RPBE)"}, "top_above_the_free_molecule_eV": {"rev-vdW-DF2": 1.02, "r²SCAN+rVV10": 1.0, "optB88-vdW": 0.99, "RPBE": 2.2, "range": "1.21 eV, 93% of their mean size (0.03 eV without RPBE)", "signs": "agree"}, "reaction_energy_eV": {"rev-vdW-DF2": -0.25, "r²SCAN+rVV10": -0.45, "optB88-vdW": -0.22, "RPBE": 0.17, "range": "0.62 eV, 228% of their mean size (0.23 eV without RPBE)", "signs": "differ, but only by RPBE's"}, "rates": {"about": "By transition-state theory, at kT/h over the highest in free energy of the top and the two sides, with no tunnelling, diffusion or count of equivalent paths. Where two fragments meet, a constant is per site, and is to be multiplied by both coverages. The adsorbate's atoms vibrate harmonically on a rigid slab, with imaginary modes and those under 50 cm⁻¹ raised to that, which understates the entropy of what is loosely bound.", "°C": [200, 300, 400], "forward": {"rev-vdW-DF2_zero_point_change_to_the_top_eV": -0.15, "rev-vdW-DF2_prefactor_over_the_top_at_300_°C_per_s": "8.2e+11", "log10_rate_constant_per_s": {"rev-vdW-DF2": [-3.1, -0.4, 1.4], "r²SCAN+rVV10": [-2.9, -0.3, 1.5], "optB88-vdW": [-4.2, -1.4, 0.7], "RPBE": [-7.1, -3.7, -1.4], "range": [4.2, 3.4, 2.9], "range_without_RPBE": [1.3, 1.1, 0.8]}}, "backward": {"rev-vdW-DF2_zero_point_change_to_the_top_eV": -0.05, "rev-vdW-DF2_prefactor_over_the_top_at_300_°C_per_s": "3.1e+13", "log10_rate_constant_per_s": {"rev-vdW-DF2": [-5.2, -1.9, 0.5], "r²SCAN+rVV10": [-7.1, -3.5, -0.9], "optB88-vdW": [-6.0, -2.6, -0.1], "RPBE": [-4.7, -1.5, 0.8], "range": [2.4, 2.0, 1.7], "range_without_RPBE": [1.9, 1.6, 1.4]}}, "from_the_gas": {"about": "Of an ideal gas that is trapped at every collision, and then either leaves or takes this step, on 15 sites a nm².", "collisions_per_site_and_s_at_10_Pa": [8100.0, 7400.0, 6800.0], "log10_chance_per_collision": {"rev-vdW-DF2": [-14.6, -12.8, -11.5], "r²SCAN+rVV10": [-14.4, -12.6, -11.4], "optB88-vdW": [-14.3, -12.6, -11.3], "RPBE": [-27.3, -23.3, -20.4], "range": [13.0, 10.7, 9.1], "range_without_RPBE": [0.3, 0.2, 0.2]}}}, "in_rev-vdW-DF2": {"apart": {"cyclo[CH(CH2CH3)CH2CH2CH2CH2]*": "no bond to the slab", "cyclo[C(CH2CH3)CH2CH2CH2CH2]*": "C to 1 Si", "H*": "H to 1 Si"}, "along_the_path": {"before": {"eV_against_the_top_on_the_structures_mesh": -1.38, "parting_C8–H9_Å": 1.12, "bonded": "no bond to the slab"}, "top": {"eV_against_the_top_on_the_structures_mesh": 0.0, "parting_C8–H9_Å": 1.6, "bonded": "C to 1 Si; H to 1 Si"}, "after": {"eV_against_the_top_on_the_structures_mesh": -1.02, "parting_C8–H9_Å": 2.37, "bonded": "C to 1 Si; H to 1 Ni and 1 Si"}}, "at_the_top": {"bonds_to_the_slab_Å": {"C8–Si(s)": [2.38], "H9–Si(s)": [1.61]}, "own_bonds_Å": {"C1–C5": 1.54, "C5–C8": 1.53, "C8–C10": 1.53, "C10–C13": 1.54, "C13–C16": 1.53, "C8–C19": 1.54, "C16–C19": 1.54}, "bader_charge_e": -0.36, "bader_charges_e": {"C1": 0.03, "C5": 0.04, "C8": -0.17, "C10": 0.02, "C13": 0.04, "C16": 0.04, "C19": 0.02}, "work_function_eV": {"clean": 4.74, "with_it": 4.04}, "largest_move_of_a_slab_atom_Å": 0.07, "wavenumbers_cm-1": "1138i 46 49 54 91 116 136 158 166 218 285 317 352 467 538 582 698 774 808 831 837 879 892 921 923 999 1003 1015 1025 1072 1123 1139 1166 1201 1212 1264 1273 1282 1293 1301 1303 1351 1409 1417 1422 1434 1444 1448 1453 1673 2859 2884 2902 2927 2940 2946 2950 2962 2988 2991 2998 3012 3018", "structure_Å": "C1 0.00 0.00 4.17; H2 0.37 0.98 4.50; H3 0.80 -0.73 4.34; H4 -0.85 -0.28 4.81; C5 -0.37 0.00 2.68; H6 0.54 0.24 2.11; H7 -0.68 -1.02 2.38; C8 -1.50 0.99 2.34; H9 -2.25 1.35 0.98; C10 -1.25 2.44 2.76; H11 -1.45 3.13 1.91; H12 -0.21 2.62 3.06; C13 -2.29 2.72 3.86; H14 -2.52 3.79 3.95; H15 -1.91 2.38 4.83; C16 -3.50 1.88 3.43; H17 -4.03 2.39 2.61; H18 -4.22 1.71 4.24; C19 -2.87 0.58 2.91; H20 -3.51 0.06 2.16; H21 -2.72 -0.15 3.73; Si(s) -1.11 0.75 0.01"}}, "notes": ["In RPBE the reactant lies above the free molecule at this structure, so that method's rates here mean little.", "No barrier was sought between the gas and its adsorbed state."], "run_times": ["a search for a fragment's poses with the learned potential PET-MAD (129 atoms): 1,016 s on 16 vCPUs (Intel Xeon).", "a search for a step's saddles with the learned potential PET-MAD (129 atoms): 1,652 s on 16 vCPUs (Intel Xeon).", "rev-vdW-DF2 search for a saddle and its ends in our DFT code, with the learned potential PET-MAD choosing the steps, 2 runs (129 atoms): 1,290 to 2,737 s each on 16 vCPUs (Intel Xeon).", "rev-vdW-DF2 relaxation of a slab in our DFT code (108 atoms): 33 s on 16 vCPUs (AMD EPYC).", "rev-vdW-DF2 single point on a slab in our DFT code, with a search for lower electronic states, 3 runs (108 to 129 atoms): 26 to 1,466 s each on 16 vCPUs (AMD EPYC, Intel Xeon).", "r²SCAN+rVV10 single point on a slab in our DFT code, with a search for lower electronic states, 2 runs (108 to 129 atoms): 154 to 798 s each on 16 vCPUs (AMD EPYC, Intel Xeon).", "optB88-vdW single point on a slab in our DFT code, with a search for lower electronic states, 2 runs (108 to 129 atoms): 47 to 80 s each on 16 vCPUs (AMD EPYC).", "RPBE single point on a slab in our DFT code, with a search for lower electronic states, 2 runs (108 to 129 atoms): 34 to 76 s each on 16 vCPUs (AMD EPYC).", "searches for saddles and their ends with a learned potential, and not DFT (129 atoms): 22 s on one shared H100.", "rev-vdW-DF2 force constants of an adsorbate by finite differences in our DFT code, 4 runs (129 atoms): 528 to 1,929 s each on 16 vCPUs (AMD EPYC, Intel Xeon)."]}